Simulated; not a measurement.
{"formula": "NiSbAsO6", "space_group": "P-31c", "property": "Mössbauer parameters", "of": {"nucleus": "121Sb"}, "method": {"name": "r²SCAN", "program": "dft", "known_error": "In our tests its isomer shifts missed 16 measured ones by 0.5 mm/s on average, and its quadrupole couplings missed 83 measured ones of various elements, three of them Sb's, by 10% in the median."}, "notes": ["The parameters are for atoms at rest. Velocities are for the γ ray of 37.13 keV. They are calculated without the U, on the structure and in the magnetic order that r²SCAN+U gave. The coupling is eQVzz, for the ground level's tabulated quadrupole moment Q of −543 mb (Stone, IAEA, INDC(NDS)-0833, 2021).", "The hyperfine field rests on the calculated magnetic order, leaves out its orbital and dipolar parts, and isn't given as a value. At Sb in Pd₂MnSb it was 15% too large (Phys. Rev. C 13, OSTI 7362589).", "The isomer shift is against InSb, from the density at the nucleus by a straight line that is fitted to the measured shifts of 16 sites. In our tests that line put InSb itself at +0.47 mm/s, and not at zero. How well it ranks similar crystals hasn't been tested.", "Spin–orbit coupling is left out, which can move the gradients at and beside Sb. In our tests it moved some heavy elements' by next to nothing, and Bi's in Bi₂Se₃ by over half.", "The gradients are those of the magnetic state, whose order, uneven filling of the orbitals or slight distortion can give a site a gradient or an asymmetry that the structure's symmetry forbids.", "The remaining notes are on the crystal's structure and ground state.", "In our tests on oxides of divalent Mn or Ni, the gap in r²SCAN with a U was mostly too narrow, by up to 1.8 eV.", "r²SCAN+U can choose the wrong magnetic order, or give one to a crystal that really has none."], "structure": {"cell": {"a": 4.982, "c": 8.853}, "sites": [["Ni", "2b", 0, 0, 0], ["Sb", "2c", "1/3", "2/3", 0.25], ["As", "2d", "2/3", "1/3", 0.25], ["O", "12i", 0.0215, 0.3665, 0.6335]], "relaxed_in": "r²SCAN+U (U = 2.4 eV on Ni)", "starting_structure": "a calculated one from the Alexandria database"}, "values": {"sites": {"Sb": {"isomer_shift_mm_per_s": 7.91, "quadrupole_coupling_mm_per_s": -3.21, "Vzz_1e21_V_per_m2": 7.32, "asymmetry": 0, "Vzz_axis": "along c", "contact_hyperfine_field_T": null}}}, "ground_state": {"method": "r²SCAN+U", "program": "dft", "energy_above_hull_meV_per_atom": 63, "magnetic_order": "antiferromagnetic"}, "notes_on_the_results": {"notes": ["At Sb the calculation gives a contact hyperfine field of zero.", "By Löwdin's projections, Sb's valence shell holds 0.99 s and 1.75 p electrons, of which the p orbital along the axis of Vzz holds 0.57 electrons, and the two across it 0.59 each on average. These counts move charge from anions to cations, so they compare only between sites with like neighbours, and to about 0.03 electron. In our tests an imbalance of under 0.2 electron followed the gradient poorly. In a few test crystals an s electron was worth about −19 mm/s of shift, and a p electron +1."]}, "run_times": {"this_property": ["r²SCAN single point (18 atoms, 75 k-points, spin-polarised): 15 s on 4 vCPUs (AMD EPYC).", "r²SCAN single point (18 atoms, 320 k-points, spin-polarised): 15 s on 16 vCPUs (AMD EPYC).", "r²SCAN single point with electric field gradients (18 atoms, 320 k-points, spin-polarised): 19 s on 16 vCPUs (AMD EPYC).", "r²SCAN single point (18 atoms, 320 k-points, spin-polarised): 34 s on 16 vCPUs (AMD EPYC).", "Together these used 19 vCPU-minutes."]}}